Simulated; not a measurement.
{"formula": "Mn2Co21B6", "space_group": "Fm-3m", "property": "surface energy and work function", "of": {"face": "(1 1 0)", "terminations": ["Co, with 4 Co at 0.11 Å beneath it as cut", "Mn2Co7B2, with Co at 1.15 Å beneath it as cut"]}, "method": {"name": "r²SCAN on a slab", "program": "dft", "known_error": "In our r²SCAN tests on four faces of Fe and Ni, work functions were 0.25 to 1.0 eV too low, and Fe's mean surface energy matched measurement; other magnets' are untested."}, "notes": ["The slab was started in the crystal's magnetic order, and no other was tried at the face.", "The surface stress is rough: in our test on one face of a metal, it went from 0.8 to 1.9 N/m with the mesh and the thickness.", "The moments are sizes, for each element's outermost atoms, however deep those lie. Each is within a sphere whose radius is about 0.4 of its atom's shortest bond, so a change in that bond at the face changes the value by that alone.", "The cut breaks 44.3 Co–Co (2.31 to 2.58 Å), 15.6 Co–B (2.07 Å) and 15.6 Mn–Co (2.40 to 2.85 Å) bonds per nm², for the two new faces together.", "The slab's two sides differ, so its energy and stress are their means, and any pair of numbers is in the order of the terminations.", "The slab is bare and stoichiometric. A learned potential (PET-OMat) chose its cut and starting positions, from which r²SCAN relaxed it, with its middle held. A reconstruction may have been missed, and no other thickness was tried.", "The remaining notes are on the crystal's structure and ground state.", "r²SCAN puts the magnetic metals Cr, Fe and Co too low in energy beside many of their compounds, so one that has been made can seem unstable, most of all where that element is among its competing phases.", "r²SCAN can give a metal moments that are too large, or that the real one lacks, and can choose the wrong order."], "values": {"mean_surface_energy_J_per_m2": 2.55, "work_function_eV": [4.81, 4.53], "mean_tensile_surface_stress_averaged_over_directions_N_per_m": 1.9, "outer_atoms_move_out_from_slab_middle_A": [{"Co": -0.26}, {"Mn": -0.11, "Co": {"least": -0.15, "greatest": 0.01}, "B": -0.07}], "moment_within_spheres_of_topmost_atoms_μB": [{"Co": 1.76, "Mn": 3.47}, {"Co": {"least": 1.59, "greatest": 2.07}, "Mn": 3.78}], "their_moment_within_spheres_in_the_crystal_μB": [{"Co": 1.64, "Mn": 3.46}, {"Co": {"least": 1.25, "greatest": 2.13}, "Mn": 3.46}]}, "structure": {"cell": {"a": 10.414}, "sites": [["Mn", "8c", 0.25, 0.25, 0.25], ["Co", "4a", 0, 0, 0], ["Co", "32f", 0.3832, 0.3832, 0.3832], ["Co", "48h", 0, 0.1716, 0.1716], ["B", "24e", 0.2727, 0, 0]], "relaxed_in": "r²SCAN", "starting_structure": "a calculated one from the Materials Project", "slab": {"atoms": 87, "thickness_A": 11.0, "surface_cell": {"a": 7.36, "b": 10.41, "gamma": 90.0}}}, "ground_state": {"method": "r²SCAN", "program": "dft", "energy_above_hull_meV_per_atom": 44, "magnetic_order": "ferromagnetic"}, "run_times": {"this_property": ["The learned potential PET-OMat, first guess at the structure, which DFT may not use (29 atoms): 9 s on 4 vCPUs (AMD EPYC).", "The learned potential PET-OMat, screening and relaxations of candidate slabs, 3 runs (at most 96 atoms): from 31 s (1 face) to 68 s (3 faces) on 16 vCPUs, summing to 2.6 min.", "r²SCAN relaxation in a fixed cell, 5 runs (spin-polarised, cell with vacuum): from 75 s (58 atoms, 25 k-points, 6 steps) to 5.0 min (87 atoms, 20 k-points, 5 steps) on 16 vCPUs, summing to 14 min.", "r²SCAN single point, 5 runs (spin-polarised): from 7 s (58 atoms, 64 k-points, cell with vacuum) to 15 s (87 atoms, 48 k-points, cell with vacuum) on one H100 GPU, summing to 51 s.", "r²SCAN single point, 3 runs (58 atoms, 64 k-points, spin-polarised, cell with vacuum): 2.5 to 5.0 min each on 16 vCPUs (AMD EPYC), summing to 10 min.", "Together these used 7.2 vCPU-hours and 51 s of an H100.", "These runs were for 5 cuts of its faces together."]}}